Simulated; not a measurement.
{"molecule": "MoCl2Br", "what": "The cross section and rate for the ionisation of bromodichloromolybdenum by electrons, with its polarisability, in the gas", "formula": "BrCl2Mo", "about": "Each species is calculated as one molecule in vacuum, in its lowest form found. Molecules are chosen to fill series, and some have never been made.", "series": ["The ions of MCl2Br, in the gas", "The ions of MoCl2X, in the gas", "The ions of MoClₙBr, in the gas", "The ions of MoCl₃₋ₙBrₙ, in the gas", "The ions of MoCl2Brₙ, in the gas"], "method": {"structure": "The lowest form found of the neutral, a quartet, from starts that the learned potential OrbMol-v2 proposed. It was relaxed in ωB97X-D3(BJ), in PySCF.", "cross_section": "The binary-encounter-Bethe (BEB) model of Kim and Rudd (Phys. Rev. A 50, 3954), a formula with no fitted constant, on the binding and kinetic energies of Hartree–Fock orbitals from PySCF 2.15.1. Those are in def2-TZVP. The level with the largest share (76%) of the orbital that ωB97X-D3(BJ)'s ion lacks is moved to ωB97M-V's vertical ionisation energy, as is any that lies above that, and the others keep Hartree–Fock's energies, which are often too deep. The rates depend strongly on those levels, so they're rougher than the peak. It's the total over all the ions that a collision gives, but leaves out excitation followed by autoionisation. Orbitals of like energies are listed together. Atoms beyond Ne have that basis uncontracted, and SBKJC core potentials, after Huo and Kim (Chem. Phys. Lett. 319, 576). Ionisation from those cores is left out.", "on_G₀W₀'s_levels": "The same sum, on ωB97X-D3(BJ)'s orbitals in that basis, with their binding energies from PySCF's G₀W₀ (density-fitted, by analytic continuation), and with no level moved. Each estimates a band of the photoelectron spectrum, without spin–orbit coupling, though beyond about 20 eV a real band often breaks up into satellites. Levels that DFT puts deeper than 40 eV only keep DFT's energies, and are marked so. A level's make-up is Löwdin's, in the free atoms' orbitals. Each spin has levels of its own, which only roughly stand for the ion's multiplets.", "dipole_and_polarisability": "ωB97M-V without its VV10 term, in PySCF, with all electrons in x2c-TZVPPall and diffuse functions. The polarisability is the electronic part alone, from the dipole in small static fields."}, "checks_against_measurements": ["On 1 measured peak cross section of a transition metal's compound, BEB on Hartree–Fock's levels is off by 0.30 Å² (2.0%), but that is too few to judge. BEB on G₀W₀'s levels is off by 9.7%.", "The rates, and the cross sections away from the peak, aren't checked.", "On 23 measured first photoelectron bands of transition metals' compounds (mostly closed shells), G₀W₀ is off by a mean of 0.25 eV (2.6%) and at most 0.7 eV, which passes the limit of 5% that was set beforehand. Their deeper levels aren't checked.", "On 16 measured polarisabilities (of hydrides, halides, three metallocenes and OsO4), ωB97M-V is off by a mean of 0.31 Å³ (3.6%), which passes the limit of 6% that was set beforehand, as do its trends. It had no case like this one, so this counts as unchecked."], "vertical_ionisation_energy_eV": {"ωB97M-V": 9.21, "PBE0-D3(BJ)": 9.04, "r²SCAN-D4": 8.77, "B2GP-PLYP-D3(BJ)": 8.86, "CCSD(T)": 8.99}, "Hartree–Fock_orbitals_[binding_eV,kinetic_eV,electrons]": [[10.9, 34.3, 1, "moved to the ionisation energy"], [11.4, 43.0, 1], [11.9, 18.4, 2], [11.9, 39.7, 1], [12.1, 18.8, 1], [13.1, 22.9, 6], [13.3, 22.7, 1], [14.0, 22.6, 1], [14.5, 27.5, 2], [14.9, 29.2, 1], [15.0, 25.1, 1], [15.1, 39.8, 1], [15.4, 31.2, 1], [15.5, 38.4, 1], [28.2, 14.4, 2], [29.7, 15.9, 4], [48.7, 51.6, 1], [51.1, 50.1, 2], [55.4, 50.0, 2], [56.8, 49.7, 1], [82.4, 33.2, 1], [86.7, 32.7, 1]], "BEB_cross_section_Å²": {"10 eV": 0.0605, "12 eV": 0.255, "15 eV": 1.79, "20 eV": 5.4, "30 eV": 9.83, "50 eV": 13.2, "70 eV": 13.8, "100 eV": 13.3, "200 eV": 10.4, "500 eV": 6.02, "1000 eV": 3.63}, "its_peak": {"eV": 70, "Å²": 13.8}, "BEB_rate_coefficient_for_Maxwellian_electrons_m³_per_s": {"kT = 2 eV": {"value": 2.7e-16, "with_the_methods'_highest_and_lowest_ionisation_energies": [2.7e-16, 3.1e-16]}, "kT = 3 eV": {"value": 2.5e-15, "with_the_methods'_highest_and_lowest_ionisation_energies": [2.5e-15, 2.7e-15]}, "kT = 5 eV": {"value": 1.8e-14, "with_the_methods'_highest_and_lowest_ionisation_energies": [1.8e-14, 1.9e-14]}, "kT = 10 eV": {"value": 9.8e-14, "with_the_methods'_highest_and_lowest_ionisation_energies": [9.8e-14, 9.9e-14]}}, "on_G₀W₀'s_levels": {"G₀W₀_levels_[binding_eV,kinetic_eV,electrons,make-up]": [[9.2, 44.9, 1, "52% Mo 4d, 36% Br 4p"], [9.3, 49.4, 1, "59% Mo 4d, 39% Cl 3p"], [9.8, 43.9, 1, "73% Mo 4d"], [11.4, 19.3, 3, "79% Br 4p"], [12.0, 22.3, 1, "53% Br 4p, 35% Cl 3p"], [12.3, 22.9, 6, "77% Cl 3p"], [12.9, 29.3, 1, "53% Cl 3p, 36% Mo 4d"], [13.1, 23.8, 1, "40% Cl 3p, 36% Br 4p"], [13.2, 30.2, 1, "61% Cl 3p, 39% Mo 4d"], [13.4, 26.4, 1, "37% Br 4p, 30% Cl 3p"], [13.5, 28.7, 1, "70% Cl 3p, 22% Mo 4d"], [13.8, 26.0, 1, "80% Cl 3p"], [14.0, 29.2, 2, "68% Cl 3p, 24% Mo 4d"], [24.3, 14.7, 2, "90% Br 4s"], [25.0, 16.0, 4, "90% Cl 3s"], [44.8, 51.1, 1, "100% Mo 4p", "DFT's"], [46.5, 49.9, 2, "98% Mo 4p", "DFT's"], [48.3, 50.1, 3, "99% Mo 4p", "DFT's"], [73.4, 33.3, 1, "98% Mo 4s", "DFT's"], [75.3, 33.1, 1, "98% Mo 4s", "DFT's"]], "BEB_cross_section_Å²": {"10 eV": 0.104, "12 eV": 0.596, "15 eV": 3.02, "20 eV": 7.14, "30 eV": 12.1, "50 eV": 15.6, "70 eV": 16.1, "100 eV": 15.4, "200 eV": 11.8, "500 eV": 6.78, "1000 eV": 4.07}, "its_peak": {"eV": 66, "Å²": 16.1}, "BEB_rate_coefficient_for_Maxwellian_electrons_m³_per_s": {"kT = 2 eV": 4.6e-16, "kT = 3 eV": 3.8e-15, "kT = 5 eV": 2.5e-14, "kT = 10 eV": 1.2e-13}, "agreement": "Its first level, at 9.19 eV, is 1% below ωB97M-V's vertical ionisation energy without its spin–orbit shift. Its peak is 17% above that on Hartree–Fock's levels, and its rate at kT = 3 eV is 50% above theirs."}, "in_ωB97M-V": {"dipole_moment_D": 0.1, "mean_polarisability_Å³": 13.6}, "atoms_in_ωB97X-D3(BJ)_Å": "Mo 0.000 0.000 0.000; Cl 0.513 -2.172 0.124; Cl -2.020 0.645 -0.705; Br 1.611 1.633 0.622", "run_times": ["ωB97X-D3(BJ) relaxations of a neutral species, with its vibrations, and its single points in four functionals and with spin–orbit coupling, and its ions at that structure, its Hartree–Fock orbitals and its dipole in small fields, in PySCF (4 atoms): 997 s on 4 vCPUs (Intel Xeon).", "ωB97X-D3(BJ) single points of a neutral and its cation, with the neutral's Hartree–Fock orbitals and G0W0 levels, in PySCF (4 atoms): 138 s on 4 vCPUs (Intel Xeon)."]}